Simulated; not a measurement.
{"material": "amorphous Zr₀.₆Zn₀.₄O₁.₆ on Si", "family": "amorphous insulators on silicon, germanium and other cubic channels", "design": {"channel": "Si", "host": "Zr", "guest": "Zn", "share": 0.4, "nitrogen": 0}, "what": "one periodic stack of amorphous Zr₀.₆Zn₀.₄O₁.₆ and Si(001), with two interfaces", "formula": "Zn18Zr27O88Si88", "method": "A stack is periodic, with two abrupt interfaces on Si(001), and has no native oxide, interlayer, hydrogen or fixed charge. The insulator has just enough extra anions to take the electrons of the faces' cut bonds. The insulator was melted and quenched between the faces by the learned potential PET-MAD, with every mass set to 25 u, under restraints that keep the channel whole, its back bonds free of anions, the anions apart and the film unpolarised. Then r²SCAN relaxed it for up to about eight steps at one k-point, with the channel's inner planes held, and lined up the two sides by the potentials at their atoms. The insulator's edges are medians over 6 cells of the glass alone, which PET-MAD quenched and r²SCAN relaxed. They are from PBE0 with 1/ε∞ of exact exchange, in one snapshot of PET-MAD's zero-point and 300 K vibrations. The channel's edges are HSE06's at r²SCAN's lattice, with the valence edge raised as spin–orbit coupling raises r²SCAN's. The code is our DFT code, but for the channel's lattice and spin–orbit shift and the glass's ε∞, which are VASP's.", "check_against_measurements": {"summary": "This method failed its check, against internal photoemission from one group on 12 channels and photoemission from seven groups on silicon. Between channels, a change in the insulator's conduction edge over the channel's valence edge was 0.68 eV off (root mean square), where 0.5 was allowed and predicting no change gives 0.70. A change of insulator was 0.69 eV off for electrons, against 0.64, and 0.87 for holes, against 0.92. Without silica, both were about twice as far off as predicting no change. Against internal photoemission, the conduction edges of insulators other than silica lay 0.5 eV too low on silicon, on average, and 0.5 eV too high on germanium. Barriers for holes were 0.7 eV too high on average, and Al₂O₃'s and HfO₂'s on silicon 0.9 to 2.3 eV too high. Nine of the alloy channels weren't compared, SiGe among them. The channel's gap, which the barrier for electrons subtracts, is unchecked, as are the density, the permittivity and the bonds.", "properties": {}}, "caveats": ["The potential feels no long-range field, and it sets where the ions near the interface end up, and so the interface's dipole. Melting eight pairs again in r²SCAN moved their mean barriers by up to 0.7 eV, and the standard errors leave that out.", "A stack has a gap if r²SCAN gives it over 0.3 eV at its one k-point. The others are averaged in, and the mean is unsound if they are the majority.", "By our own rule, a cell is partly crystallised if its cations' strongest Bragg peak is over half a perfect crystal's. Glassy ones have 0.15 to 0.4 of it, and some lie between.", "The hybrid's gaps of these glasses can miss those of real films by about 2 eV either way. Silica's is 9.9 eV against a measured 8.9 (Afanas'ev and Stesmans, 2000)."], "why_null": "On silicon, melts by this potential put the conduction edges of Al₂O₃, AlN and ZrO₂ 0.9 to 1.7 eV below those from internal photoemission, so such melts' barriers are left null where the cations are mostly Al or mostly Zr.", "against_photoemission": "This very pair wasn't compared. In the check's ZrO₂ on Si, the insulator's conduction edge over the channel's valence edge is 0.57 eV below the median of 3 series of measurements (whose values span 1.0 eV), and the barrier for holes is 0.30 eV above the median of 3 series of measurements (whose values span 0.6 eV). This design may miss by another amount.", "this_stack": {"electron_barrier_ev": null, "hole_barrier_ev": null, "r2scan_gap_at_one_k_point_ev": 1.231}, "mean_of_all_stacks": {"electron_barrier_ev": null, "hole_barrier_ev": null, "percent_with_a_gap": 100.0}, "partly_crystallised": false, "strongest_bragg_peak_of_the_cations": 0.216, "mean_atom_of_the_channel_faces": {"bonds_to_insulator_anions": 2.0, "bonds_to_insulator_cations": 0.0, "bonds_along_the_face": 0.0, "share_with_under_four_bonds": 0.0}, "largest_force_left_ev_angstrom": 0.086, "quench_ps": 14.4, "structure_from_learned_potential": {"lattice_angstrom": [[10.88, 0.0, 0.0], [0.0, 10.88, 0.0], [0.0, 0.0, 29.799]], "sites_fractional": [["Si", 0.9762, 0.9714, 0.4561], ["Si", 0.2552, 0.2807, 0.4595], ["Si", 0.9762, 0.482, 0.4544], ["Si", 0.2649, 0.7735, 0.4605], ["Si", 0.4779, 0.9783, 0.4546], ["Si", 0.7785, 0.2668, 0.4604], ["Si", 0.4694, 0.4849, 0.4551], ["Si", 0.76, 0.7696, 0.4552], ["Si", 0.1192, 0.3766, 0.4094], ["Si", 0.3669, 0.1302, 0.4153], ["Si", 0.1234, 0.8714, 0.4121], ["Si", 0.3656, 0.6283, 0.4115], ["Si", 0.6237, 0.3717, 0.4158], ["Si", 0.8772, 0.125, 0.4124], ["Si", 0.6196, 0.8742, 0.4089], ["Si", 0.8659, 0.6227, 0.4111], ["Si", 0.9995, 0.2474, 0.3649], ["Si", 0.248, 0.0018, 0.367], ["Si", 0.998, 0.7462, 0.3661], ["Si", 0.2459, 0.5013, 0.3649], ["Si", 0.4991, 0.2476, 0.3678], ["Si", 0.749, 0.0018, 0.3657], ["Si", 0.4965, 0.7466, 0.3649], ["Si", 0.7434, 0.4963, 0.3661], ["Si", 0.125, 0.125, 0.3195], ["Si", 0.375, 0.375, 0.3195], ["Si", 0.125, 0.625, 0.3195], ["Si", 0.375, 0.875, 0.3195], ["Si", 0.625, 0.125, 0.3195], ["Si", 0.875, 0.375, 0.3195], ["Si", 0.625, 0.625, 0.3195], ["Si", 0.875, 0.875, 0.3195], ["Si", 0.0, 0.0, 0.2738], ["Si", 0.25, 0.25, 0.2738], ["Si", 0.0, 0.5, 0.2738], ["Si", 0.25, 0.75, 0.2738], ["Si", 0.5, 0.0, 0.2738], ["Si", 0.75, 0.25, 0.2738], ["Si", 0.5, 0.5, 0.2738], ["Si", 0.75, 0.75, 0.2738], ["Si", 0.125, 0.375, 0.2282], ["Si", 0.375, 0.125, 0.2282], ["Si", 0.125, 0.875, 0.2282], ["Si", 0.375, 0.625, 0.2282], ["Si", 0.625, 0.375, 0.2282], ["Si", 0.875, 0.125, 0.2282], ["Si", 0.625, 0.875, 0.2282], ["Si", 0.875, 0.625, 0.2282], ["Si", 0.0, 0.25, 0.1826], ["Si", 0.25, 0.0, 0.1826], ["Si", 0.0, 0.75, 0.1826], ["Si", 0.25, 0.5, 0.1826], ["Si", 0.5, 0.25, 0.1826], ["Si", 0.75, 0.0, 0.1826], ["Si", 0.5, 0.75, 0.1826], ["Si", 0.75, 0.5, 0.1826], ["Si", 0.125, 0.125, 0.1369], ["Si", 0.375, 0.375, 0.1369], ["Si", 0.125, 0.625, 0.1369], ["Si", 0.375, 0.875, 0.1369], ["Si", 0.625, 0.125, 0.1369], ["Si", 0.875, 0.375, 0.1369], ["Si", 0.625, 0.625, 0.1369], ["Si", 0.875, 0.875, 0.1369], ["Si", 0.995, 0.0053, 0.0924], ["Si", 0.2558, 0.2445, 0.0883], ["Si", 0.0046, 0.4971, 0.0891], ["Si", 0.2511, 0.7498, 0.0904], ["Si", 0.5005, 0.0001, 0.0871], ["Si", 0.7526, 0.2481, 0.0896], ["Si", 0.5008, 0.501, 0.0921], ["Si", 0.7465, 0.7555, 0.0917], ["Si", 0.1377, 0.3739, 0.0413], ["Si", 0.3736, 0.1143, 0.0366], ["Si", 0.1201, 0.8805, 0.0495], ["Si", 0.3856, 0.6307, 0.0449], ["Si", 0.623, 0.3735, 0.0466], ["Si", 0.8767, 0.1238, 0.0415], ["Si", 0.6327, 0.8809, 0.0405], ["Si", 0.8729, 0.6301, 0.0486], ["Si", 0.035, 0.2172, 0.9991], ["Si", 0.2223, 0.9899, 0.9929], ["Si", 0.9757, 0.7785, 0.0055], ["Si", 0.2893, 0.4884, 0.9979], ["Si", 0.4864, 0.2708, 0.9968], ["Si", 0.774, 0.9854, 0.9898], ["Si", 0.533, 0.7309, 0.9964], ["Si", 0.7341, 0.5193, 0.0049], ["O", 0.5691, 0.5463, 0.8894], ["Zr", 0.0949, 0.7797, 0.643], ["O", 0.2154, 0.746, 0.5117], ["O", 0.8831, 0.8821, 0.9832], ["O", 0.8844, 0.8279, 0.7415], ["O", 0.2473, 0.8889, 0.9533], ["O", 0.2655, 0.6165, 0.8637], ["O", 0.463, 0.079, 0.8563], ["Zr", 0.6214, 0.7277, 0.893], ["O", 0.1568, 0.5832, 0.7365], ["O", 0.8288, 0.578, 0.7361], ["O", 0.7087, 0.4579, 0.5702], ["Zr", 0.7349, 0.8714, 0.7938], ["O", 0.2726, 0.7536, 0.6212], ["Zr", 0.4436, 0.2298, 0.7046], ["O", 0.4803, 0.2261, 0.7725], ["O", 0.6371, 0.8919, 0.8561], ["Zr", 0.6188, 0.424, 0.6308], ["O", 0.9934, 0.9485, 0.6516], ["Zr", 0.7546, 0.7164, 0.6915], ["Zn", 0.4009, 0.6278, 0.5478], ["O", 0.0187, 0.0022, 0.5084], ["O", 0.7319, 0.0305, 0.939], ["Zr", 0.7075, 0.0617, 0.6384], ["O", 0.8603, 0.4079, 0.8661], ["Zr", 0.9299, 0.0184, 0.7237], ["O", 0.1912, 0.2459, 0.506], ["Zn", 0.8188, 0.0311, 0.8807], ["Zr", 0.1891, 0.7207, 0.922], ["Zr", 0.1207, 0.2824, 0.7429], ["O", 0.4691, 0.8327, 0.6585], ["Zr", 0.5328, 0.9254, 0.7118], ["Zr", 0.5888, 0.1502, 0.5491], ["O", 0.6339, 0.5998, 0.6631], ["O", 0.2786, 0.3309, 0.7061], ["Zn", 0.1026, 0.2114, 0.9049], ["O", 0.458, 0.2707, 0.5436], ["O", 0.995, 0.4305, 0.5751], ["O", 0.7791, 0.0355, 0.7632], ["O", 0.1994, 0.9759, 0.5955], ["O", 0.6291, 0.6157, 0.9865], ["Zr", 0.1002, 0.5802, 0.5586], ["O", 0.7121, 0.8931, 0.668], ["O", 0.2378, 0.1623, 0.775], ["O", 0.3633, 0.384, 0.4664], ["O", 0.129, 0.5679, 0.6344], ["O", 0.4528, 0.3469, 0.8657], ["Zn", 0.446, 0.6558, 0.6444], ["O", 0.8376, 0.1472, 0.6776], ["O", 0.9708, 0.1328, 0.8621], ["Zn", 0.293, 0.7049, 0.7315], ["O", 0.2039, 0.2508, 0.6067], ["O", 0.8887, 0.9077, 0.8394], ["Zr", 0.8238, 0.3193, 0.7118], ["Zn", 0.8761, 0.0664, 0.542], ["O", 0.0369, 0.7514, 0.5773], ["O", 0.7642, 0.6922, 0.8228], ["Zr", 0.4302, 0.53, 0.8402], ["O", 0.2542, 0.5703, 0.9549], ["O", 0.0139, 0.6403, 0.8098], ["O", 0.9403, 0.2008, 0.7545], ["Zr", 0.9946, 0.6681, 0.7437], ["O", 0.8628, 0.8753, 0.4656], ["Zn", 0.1171, 0.8799, 0.542], ["O", 0.7666, 0.357, 0.7774], ["Zn", 0.7267, 0.5377, 0.791], ["O", 0.0438, 0.3632, 0.7996], ["O", 0.9634, 0.1725, 0.585], ["O", 0.6863, 0.2301, 0.6023], ["O", 0.4582, 0.3092, 0.6392], ["O", 0.7066, 0.7335, 0.5055], ["O", 0.0335, 0.5991, 0.8943], ["Zn", 0.6255, 0.8691, 0.5402], ["O", 0.5107, 0.5557, 0.5008], ["O", 0.8785, 0.3759, 0.4733], ["O", 0.1121, 0.3838, 0.8899], ["Zn", 0.5602, 0.3904, 0.9154], ["Zr", 0.8812, 0.2693, 0.821], ["Zn", 0.2293, 0.4935, 0.6833], ["Zr", 0.353, 0.2233, 0.8294], ["O", 0.2148, 0.1324, 0.8664], ["O", 0.0022, 0.3794, 0.7003], ["O", 0.0381, 0.5534, 0.4957], ["O", 0.9408, 0.6844, 0.6704], ["O", 0.5588, 0.2407, 0.9487], ["O", 0.4713, 0.7289, 0.844], ["Zr", 0.4478, 0.9034, 0.825], ["Zr", 0.9477, 0.4461, 0.9203], ["O", 0.734, 0.9942, 0.5695], ["O", 0.7476, 0.1966, 0.5081], ["O", 0.5454, 0.5281, 0.7876], ["O", 0.2882, 0.4139, 0.8119], ["O", 0.587, 0.0982, 0.6881], ["Zr", 0.0924, 0.1012, 0.6296], ["Zr", 0.0947, 0.9934, 0.8418], ["O", 0.3728, 0.8771, 0.468], ["O", 0.7219, 0.1679, 0.8498], ["O", 0.6402, 0.7786, 0.7409], ["O", 0.5484, 0.0124, 0.5016], ["Zn", 0.9713, 0.4946, 0.6488], ["O", 0.389, 0.3813, 0.9809], ["Zr", 0.3832, 0.8992, 0.6041], ["O", 0.1308, 0.1093, 0.9765], ["Zn", 0.841, 0.3369, 0.5852], ["O", 0.367, 0.0516, 0.7029], ["O", 0.5644, 0.976, 0.7797], ["O", 0.0883, 0.8363, 0.8783], ["Zn", 0.6705, 0.5738, 0.5289], ["O", 0.802, 0.4616, 0.9616], ["O", 0.0528, 0.7144, 0.9663], ["Zn", 0.5932, 0.1193, 0.8993], ["Zr", 0.3499, 0.3555, 0.5862], ["O", 0.2664, 0.5038, 0.5531], ["O", 0.5128, 0.0399, 0.5981], ["O", 0.1077, 0.1153, 0.6987], ["Zn", 0.6294, 0.1475, 0.7943], ["O", 0.2643, 0.94, 0.815], ["O", 0.9847, 0.2746, 0.9516], ["O", 0.6145, 0.357, 0.7007], ["O", 0.811, 0.4092, 0.6495], ["Zn", 0.5278, 0.5028, 0.7256], ["Zr", 0.1327, 0.4991, 0.8381], ["Zr", 0.2345, 0.9806, 0.7456], ["O", 0.7965, 0.7167, 0.9114], ["O", 0.3843, 0.8471, 0.7523], ["Zn", 0.0868, 0.2858, 0.5536], ["O", 0.1528, 0.8249, 0.7103], ["O", 0.0571, 0.9846, 0.7749], ["Zr", 0.9197, 0.7313, 0.8633], ["O", 0.3867, 0.5806, 0.6989], ["O", 0.4724, 0.7911, 0.5606], ["O", 0.4666, 0.5202, 0.6004], ["O", 0.51, 0.779, 0.9452]]}, "structure_after_r2scan": {"lattice_angstrom": [[10.88, 0.0, 0.0], [0.0, 10.88, 0.0], [0.0, 0.0, 29.799]], "sites_fractional": [["Si", 0.9801, 0.9675, 0.4583], ["Si", 0.2579, 0.2788, 0.4592], ["Si", 0.977, 0.4841, 0.4532], ["Si", 0.2744, 0.7704, 0.4589], ["Si", 0.4829, 0.9786, 0.4543], ["Si", 0.7786, 0.2718, 0.4584], ["Si", 0.4714, 0.4821, 0.4544], ["Si", 0.7629, 0.769, 0.4544], ["Si", 0.1213, 0.3764, 0.4099], ["Si", 0.3699, 0.1299, 0.4154], ["Si", 0.126, 0.8697, 0.4131], ["Si", 0.3711, 0.6262, 0.4104], ["Si", 0.6251, 0.3728, 0.4143], ["Si", 0.8814, 0.1244, 0.4142], ["Si", 0.623, 0.875, 0.4087], ["Si", 0.8681, 0.6244, 0.4102], ["Si", 0.0004, 0.2475, 0.3651], ["Si", 0.2492, 0.0014, 0.3672], ["Si", 0.9997, 0.7482, 0.3657], ["Si", 0.2469, 0.5012, 0.3646], ["Si", 0.4992, 0.248, 0.3671], ["Si", 0.7523, 0.0033, 0.3659], ["Si", 0.4988, 0.748, 0.3643], ["Si", 0.7446, 0.4976, 0.3654], ["Si", 0.125, 0.125, 0.3195], ["Si", 0.375, 0.375, 0.3195], ["Si", 0.125, 0.625, 0.3195], ["Si", 0.375, 0.875, 0.3195], ["Si", 0.625, 0.125, 0.3195], ["Si", 0.875, 0.375, 0.3195], ["Si", 0.625, 0.625, 0.3195], ["Si", 0.875, 0.875, 0.3195], ["Si", 0.0, 0.0, 0.2738], ["Si", 0.25, 0.25, 0.2738], ["Si", 0.0, 0.5, 0.2738], ["Si", 0.25, 0.75, 0.2738], ["Si", 0.5, 0.0, 0.2738], ["Si", 0.75, 0.25, 0.2738], ["Si", 0.5, 0.5, 0.2738], ["Si", 0.75, 0.75, 0.2738], ["Si", 0.125, 0.375, 0.2282], ["Si", 0.375, 0.125, 0.2282], ["Si", 0.125, 0.875, 0.2282], ["Si", 0.375, 0.625, 0.2282], ["Si", 0.625, 0.375, 0.2282], ["Si", 0.875, 0.125, 0.2282], ["Si", 0.625, 0.875, 0.2282], ["Si", 0.875, 0.625, 0.2282], ["Si", 0.0, 0.25, 0.1826], ["Si", 0.25, 0.0, 0.1826], ["Si", 0.0, 0.75, 0.1826], ["Si", 0.25, 0.5, 0.1826], ["Si", 0.5, 0.25, 0.1826], ["Si", 0.75, 0.0, 0.1826], ["Si", 0.5, 0.75, 0.1826], ["Si", 0.75, 0.5, 0.1826], ["Si", 0.125, 0.125, 0.1369], ["Si", 0.375, 0.375, 0.1369], ["Si", 0.125, 0.625, 0.1369], ["Si", 0.375, 0.875, 0.1369], ["Si", 0.625, 0.125, 0.1369], ["Si", 0.875, 0.375, 0.1369], ["Si", 0.625, 0.625, 0.1369], ["Si", 0.875, 0.875, 0.1369], ["Si", 0.9954, 0.0042, 0.0926], ["Si", 0.2549, 0.2442, 0.0885], ["Si", 0.0046, 0.4964, 0.0896], ["Si", 0.2512, 0.7489, 0.0911], ["Si", 0.5004, 0.9995, 0.0877], ["Si", 0.7528, 0.2472, 0.0903], ["Si", 0.5007, 0.5007, 0.0924], ["Si", 0.7465, 0.7551, 0.0924], ["Si", 0.1354, 0.3729, 0.0412], ["Si", 0.3705, 0.1111, 0.0373], ["Si", 0.1184, 0.8758, 0.0503], ["Si", 0.3831, 0.6295, 0.0454], ["Si", 0.6227, 0.3712, 0.0475], ["Si", 0.875, 0.1225, 0.042], ["Si", 0.6308, 0.8784, 0.0413], ["Si", 0.8713, 0.6279, 0.0499], ["Si", 0.0336, 0.2143, 0.0001], ["Si", 0.2181, 0.9855, 0.9941], ["Si", 0.973, 0.7749, 0.0067], ["Si", 0.2871, 0.4877, 0.9987], ["Si", 0.4841, 0.2678, 0.9995], ["Si", 0.7733, 0.9821, 0.992], ["Si", 0.5314, 0.7275, 0.9979], ["Si", 0.7325, 0.5179, 0.0066], ["O", 0.5503, 0.5451, 0.8915], ["Zr", 0.1012, 0.7643, 0.6448], ["O", 0.2359, 0.7345, 0.5109], ["O", 0.8826, 0.8795, 0.9839], ["O", 0.8719, 0.8232, 0.747], ["O", 0.2407, 0.8859, 0.9536], ["O", 0.2549, 0.6144, 0.8622], ["O", 0.4521, 0.0807, 0.8586], ["Zr", 0.614, 0.7235, 0.8941], ["O", 0.1505, 0.5706, 0.7424], ["O", 0.8172, 0.5849, 0.7368], ["O", 0.7073, 0.4626, 0.5728], ["Zr", 0.7196, 0.8669, 0.7968], ["O", 0.2896, 0.7691, 0.6352], ["Zr", 0.4367, 0.2266, 0.7043], ["O", 0.4692, 0.2193, 0.7726], ["O", 0.6258, 0.8925, 0.8595], ["Zr", 0.6169, 0.4295, 0.6324], ["O", 0.0286, 0.9327, 0.6386], ["Zr", 0.7525, 0.7248, 0.6931], ["Zn", 0.3972, 0.6298, 0.5445], ["O", 0.0288, 0.9861, 0.5111], ["O", 0.7278, 0.0292, 0.9419], ["Zr", 0.6954, 0.0558, 0.6402], ["O", 0.8598, 0.4033, 0.8675], ["Zr", 0.9009, 0.0152, 0.7248], ["O", 0.1973, 0.2436, 0.5065], ["Zn", 0.8078, 0.0287, 0.8832], ["Zr", 0.1814, 0.7162, 0.9228], ["Zr", 0.1062, 0.2707, 0.7431], ["O", 0.5151, 0.8375, 0.6563], ["Zr", 0.5038, 0.9218, 0.7158], ["Zr", 0.6007, 0.1516, 0.5473], ["O", 0.6283, 0.5981, 0.6678], ["O", 0.2685, 0.3199, 0.7065], ["Zn", 0.0948, 0.2112, 0.9042], ["O", 0.4686, 0.27, 0.5439], ["O", 0.9942, 0.4153, 0.5762], ["O", 0.7632, 0.0345, 0.7679], ["O", 0.2337, 0.9821, 0.5875], ["O", 0.6263, 0.6119, 0.9875], ["Zr", 0.0991, 0.5651, 0.5584], ["O", 0.7754, 0.911, 0.6727], ["O", 0.2267, 0.1547, 0.7751], ["O", 0.365, 0.3828, 0.4672], ["O", 0.132, 0.5598, 0.636], ["O", 0.4389, 0.3449, 0.8669], ["Zn", 0.4438, 0.6591, 0.6468], ["O", 0.8179, 0.151, 0.681], ["O", 0.9597, 0.1292, 0.864], ["Zn", 0.2808, 0.6926, 0.7349], ["O", 0.2143, 0.2509, 0.6063], ["O", 0.8745, 0.9035, 0.8419], ["Zr", 0.813, 0.3211, 0.7131], ["Zn", 0.9008, 0.0217, 0.5544], ["O", 0.0613, 0.7401, 0.5771], ["O", 0.7454, 0.6896, 0.8265], ["Zr", 0.4201, 0.5289, 0.8402], ["O", 0.2535, 0.5674, 0.9547], ["O", 0.9954, 0.6325, 0.8106], ["O", 0.9252, 0.198, 0.7553], ["Zr", 0.9902, 0.6677, 0.7444], ["O", 0.8637, 0.8747, 0.4677], ["Zn", 0.1452, 0.8716, 0.542], ["O", 0.761, 0.3612, 0.7793], ["Zn", 0.7192, 0.5378, 0.7919], ["O", 0.0395, 0.3495, 0.8015], ["O", 0.9841, 0.1515, 0.5873], ["O", 0.6984, 0.223, 0.6023], ["O", 0.4596, 0.3084, 0.6398], ["O", 0.7093, 0.7285, 0.5046], ["O", 0.0276, 0.5967, 0.8943], ["Zn", 0.6308, 0.8655, 0.5377], ["O", 0.5109, 0.552, 0.5009], ["O", 0.8768, 0.3815, 0.4724], ["O", 0.1115, 0.3839, 0.8904], ["Zn", 0.5249, 0.394, 0.9207], ["Zr", 0.8707, 0.2655, 0.8224], ["Zn", 0.2262, 0.4851, 0.6866], ["Zr", 0.3399, 0.2242, 0.8297], ["O", 0.2038, 0.1292, 0.8656], ["O", 0.9952, 0.3802, 0.7029], ["O", 0.0358, 0.5529, 0.4961], ["O", 0.939, 0.6787, 0.6719], ["O", 0.5512, 0.2385, 0.9506], ["O", 0.4617, 0.73, 0.8447], ["Zr", 0.4325, 0.9057, 0.83], ["Zr", 0.9461, 0.4431, 0.922], ["O", 0.7387, 0.9849, 0.571], ["O", 0.738, 0.2131, 0.5064], ["O", 0.5367, 0.5289, 0.788], ["O", 0.2808, 0.4109, 0.8118], ["O", 0.5736, 0.0864, 0.6915], ["Zr", 0.1186, 0.0911, 0.6287], ["Zr", 0.081, 0.9889, 0.8425], ["O", 0.3779, 0.8776, 0.4678], ["O", 0.7113, 0.1662, 0.8514], ["O", 0.6312, 0.7862, 0.7398], ["O", 0.553, 0.0094, 0.5024], ["Zn", 0.9697, 0.491, 0.6508], ["O", 0.3902, 0.382, 0.9816], ["Zr", 0.4005, 0.9019, 0.604], ["O", 0.127, 0.1047, 0.9784], ["Zn", 0.8363, 0.3367, 0.5856], ["O", 0.3467, 0.0463, 0.7004], ["O", 0.547, 0.9691, 0.7829], ["O", 0.0777, 0.8321, 0.8791], ["Zn", 0.67, 0.5688, 0.5279], ["O", 0.8053, 0.4615, 0.9642], ["O", 0.0471, 0.7065, 0.9673], ["Zn", 0.5849, 0.1224, 0.9013], ["Zr", 0.3561, 0.3545, 0.5847], ["O", 0.2675, 0.5006, 0.5531], ["O", 0.5234, 0.0436, 0.6002], ["O", 0.0912, 0.1016, 0.6996], ["Zn", 0.614, 0.1422, 0.7974], ["O", 0.25, 0.9351, 0.8151], ["O", 0.9836, 0.2719, 0.9525], ["O", 0.61, 0.3539, 0.7023], ["O", 0.8069, 0.4116, 0.651], ["Zn", 0.5304, 0.5087, 0.7253], ["Zr", 0.1224, 0.496, 0.837], ["Zr", 0.2118, 0.9766, 0.7458], ["O", 0.7885, 0.7113, 0.9131], ["O", 0.3617, 0.8425, 0.7505], ["Zn", 0.0889, 0.2717, 0.5538], ["O", 0.1282, 0.8093, 0.7158], ["O", 0.0391, 0.9837, 0.7763], ["Zr", 0.9103, 0.7269, 0.8647], ["O", 0.3809, 0.5774, 0.7003], ["O", 0.4771, 0.7885, 0.5607], ["O", 0.4649, 0.5229, 0.6017], ["O", 0.5066, 0.7766, 0.9469]]}, "definitions": "The barrier for holes is the channel's valence edge less the insulator's, and that for electrons is the insulator's conduction edge less the channel's. By our own rule, the glass's valence edge passes over one filled level for every 20 anions, which in oxides usually puts it 0.2 to 0.7 eV under the highest, and with nitrogen can put it further. Its conduction edge passes over up to as many empty levels that are spread over fewer than ten atoms.", "run_times": ["r²SCAN and HSE06 on the channel's crystal in our DFT code (8 atoms): 26 s on 16 vCPUs (Intel Xeon).", "melt, quench and vibrations of the glass with PET-MAD, 6 runs (109 atoms): 2,096 to 2,521 s each on 4 vCPUs (AMD EPYC).", "r²SCAN relaxation of the glass in our DFT code, 6 runs (109 atoms): 171 to 1,187 s each on 16 vCPUs (AMD EPYC, Intel Xeon).", "levels of the glass in our DFT code, once with HSE06 and twice with dielectric-dependent PBE0, 6 runs (109 atoms): 314 to 492 s each on 16 vCPUs (AMD EPYC, Intel Xeon).", "melt and quench of the insulator on the channel with PET-MAD, 10 runs (221 atoms): 831 to 1,867 s each on 16 vCPUs (AMD EPYC, Intel Xeon).", "r²SCAN relaxation of the stack in our DFT code, 10 runs (221 atoms): 110 to 210 s each on 16 vCPUs (AMD EPYC, Intel Xeon)."]}